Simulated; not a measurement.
{"formula": "Ti5NiPd4", "space_group": "P4/mmm", "property": "Bader charges", "method": {"name": "r²SCAN, with Bader's analysis of the density", "program": "our DFT code", "known_error": "In our tests on over 100 crystals, our DFT code's and VASP's mean charges of an element differed by 0.01 e in the median, and by about 0.3 e at most, in perchlorates, where our DFT code's match a calculation with all the electrons."}, "notes": ["A Bader charge is not an oxidation state: in a salt it's usually smaller, and in an alloy it also counts how the atoms share the space.", "Our own script averages the atoms' charges, and gives any maximum of the density on a bond between two like atoms of a non-metal or metalloid to those atoms.", "Electrons between the atoms, as in an electride, count as an atom's unless the density has a maximum there.", "The remaining notes are on the crystal's structure and ground state.", "r²SCAN can give a metal moments that are too large, or that the real one lacks, and can choose the wrong order."], "caution": "The crystal's structure or ground state is in some doubt; see the notes after the results.", "structure": {"cell": {"a": 2.828, "c": 18.769}, "sites": [["Ti", "1a", 0, 0, 0], ["Ti", "2g", 0, 0, 0.2054], ["Ti", "2g", 0, 0, 0.4111], ["Ni", "1d", 0.5, 0.5, 0.5], ["Pd", "2h", 0.5, 0.5, 0.1029], ["Pd", "2h", 0.5, 0.5, 0.3081]], "relaxed_in": "r²SCAN", "starting_structure": "a calculated one from the Alexandria database"}, "values": {"mean_charges_e": {"Ti": 1.25, "Ni": -1.3, "Pd": -1.24}, "mean_basin_volumes_Å3": {"Ti": 10.7, "Ni": 16.7, "Pd": 20.0}}, "ground_state": {"method": "r²SCAN", "program": "our DFT code", "energy_above_hull_meV_per_atom": 26, "magnetic_order": "ferrimagnetic", "kind_of_order_is_decided_in_this_method": false}, "notes_on_the_results": {"notes": ["The remaining notes are on the crystal's structure and ground state.", "The magnetic order is undecided, since the lowest states are too close to rank with confidence."]}, "run_times": {"this_property": ["Our DFT code, r²SCAN single point with Bader charges (10 atoms, 576 k-points, spin-polarised): 2.8 min on 4 vCPUs (AMD EPYC)."]}}